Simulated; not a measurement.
{"formula": "NH4CdPO4·H2O", "space_group": "Pnma", "property": "band gap under pressure", "method": {"name": "r²SCAN+rVV10, from cells of slightly less and more volume with the shape and atoms relaxed, at 0 K", "program": "dft", "known_error": "In our tests of r²SCAN on nine mostly stiff crystals without moments, the gap's dE/d ln V was on average 1.0 eV from the measured one and its dE/dP 7 meV per GPa, though a soft crystal's error per GPa can be many times that."}, "notes": ["Its molecules, chains or layers are only weakly bound to one another, so the modulus, and any slope per GPa, is rough.", "The remaining notes are on the crystal's structure and ground state.", "The gap in r²SCAN+rVV10 is typically 20 to 30% too narrow, by our tests."], "caution": "Some of these results are doubtful; see the notes after them.", "structure": {"cell": {"a": 17.821, "b": 5.782, "c": 4.915}, "sites": [["N", "4c", 0.0131, 0.25, 0.247], ["H", "4c", 0.4816, 0.25, 0.0735], ["H", "4c", 0.4791, 0.25, 0.4261], ["H", "8d", 0.0456, 0.1034, 0.2451], ["H", "8d", 0.1479, 0.1161, 0.8212], ["Cd", "4c", 0.235, 0.25, 0.3682], ["P", "4c", 0.3547, 0.25, 0.79], ["O", "4c", 0.1412, 0.25, 0.7015], ["O", "4c", 0.335, 0.25, 0.0905], ["O", "4c", 0.4404, 0.25, 0.7521], ["O", "8d", 0.1796, 0.5356, 0.141]], "relaxed_in": "r²SCAN+rVV10", "starting_structure": "a calculated one from the Materials Project"}, "values": {"gap_slope_with_pressure_meV_per_GPa": 72.2, "gap_slope_with_log_volume_eV": -3.58, "least_direct_gap_slope_with_log_volume_eV": -3.71, "hydrostatic_bulk_modulus_GPa": 49.6}, "ground_state": {"method": "r²SCAN+rVV10", "program": "dft", "energy_above_hull_meV_per_atom": 0, "band_gap_eV": 4.03, "magnetic_order": "none"}, "notes_on_the_results": {"notes": ["With 2% less and more volume (steps of 0.02 in ln V), and the shape and atoms relaxed, the pressure changes by +1.04 and −0.94 GPa, which is a bulk modulus of 49.6 GPa. Each 1% of volume changes a by 0.48%, b by 0.23% and c by 0.29%.", "The r²SCAN+rVV10 gap changes by +72 meV when squeezed and by −71 meV when stretched, so dE/d ln V is −3.58 eV and dE/dP is 72.2 meV per GPa.", "The least direct gap changes by +75 meV when squeezed and by −73 meV when stretched, so its dE/d ln V is −3.71 eV and its dE/dP is 74.6 meV per GPa.", "Its elastic constants didn't settle whether the structure is mechanically stable, and these results are for it with its symmetry kept."]}, "run_times": {"this_property": ["r²SCAN+rVV10 relaxation in a fixed cell, 6 runs (56 atoms, 100 k-points): from 26 s (1 step) to 98 s (7 steps) on 16 vCPUs (Intel Xeon), summing to 6.6 min.", "r²SCAN+rVV10 single point with band energies, 3 runs (56 atoms, 18 k-points, bands at 37 k-points): 18 to 27 s each on 16 vCPUs (Intel Xeon), summing to 72 s.", "Together these used 2.1 vCPU-hours."]}}